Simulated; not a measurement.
{"formula": "C15H10N2OS", "space_group": "P-1", "property": "relaxed structure and formation energy", "method": {"name": "r²SCAN+rVV10", "program": "dft", "known_error": "On molecular and organic crystals with hydrogen in our tests, none with a Hubbard U, it put 14 formation energies 0.1 eV per atom below their measured enthalpies, and made volumes 5% too small, on average. Its competing phases and elements may have used any of our builds. Put on one zero, their energies agreed within 0.13 meV per atom in nine of ten, but about one magnetic run in fifty ended in another state."}, "notes": ["The hull is built from a list of measured and predicted phases of these elements, in the same method. Most of those were relaxed by a learned potential and then loosely by DFT, which in a few left the potential's cell as it was.", "The formation energy leaves out zero-point energy, which matters with so much hydrogen.", "The cohesive energy is relative to free atoms, and not to free molecules.", "An organic compound can lie far above the hull and still keep, since its bonds change only over high barriers.", "The groups are judged by their atoms' distances, and leave out bonds to metals.", "A label such as C1 counts that element's sites, in the structure's order.", "The formation energy is relative to graphite, H₂ molecules, O₂ molecules, N₂ molecules and orthorhombic S₈.", "Our list of phases has no other structure of this formula, so none was compared.", "In a crystal of molecules, the gap in r²SCAN+rVV10 was typically 35 to 45% narrower than by G₀W₀ in our tests."], "values": {"formation_energy_eV_per_atom": 0.042, "energy_above_hull_meV_per_atom": 295, "cohesive_energy_eV_per_atom": 5.29, "band_gap_eV": 2.24, "gap_is_direct": false, "least_direct_gap_eV": 2.35, "density_g_per_cm3": 1.44, "volume_Å3_per_atom": 10.57, "magnetic_order": "none", "covalent_groups_of_non_metals_per_formula_unit": {"C15H10N2OS": 1}, "dimensions_of_bonding": 0, "is_polar": false, "nearest_neighbours_Å": {"C–H": 1.08, "C–N": 1.16, "C–O": 1.36, "C–C": 1.38, "C–S": 1.75}, "neighbours": {"C1 and C14": "1 N at 1.16 Å and 1 C at 1.42 Å (N–C–C 179°)", "C2, C6, C7, C10, C12, C13 and C15": "1 H at 1.08 Å and 2 C at 1.38 to 1.40 Å (C–C–C 118 to 121°)", "C3 and C11": "3 C at 1.39 to 1.42 Å", "C4 and C5": "2 C at 1.39 to 1.40 Å (120 to 122° apart) and 1 S at 1.75 to 1.77 Å", "C8": "3 H at 1.09 Å and 1 O at 1.43 Å", "C9": "1 O at 1.36 Å and 2 C at 1.39 and 1.40 Å", "H1, H2, H3, H4, H5, H6, H7, H8, H9 and H10": "1 C at 1.08 to 1.09 Å", "O": "2 C at 1.36 and 1.43 Å (117° apart)", "N1 and N2": "1 C at 1.16 Å", "S": "2 C at 1.75 and 1.77 Å (105° apart)"}, "lowest_mixture_of_other_formulas": [{"formula": "C", "share_of_atoms": 0.517}, {"formula": "(NH4)2S", "space_group": "Fm-3m", "share_of_atoms": 0.379, "formation_energy_eV_per_atom": -0.377, "structure_is_from": "OQMD"}, {"formula": "H2O", "space_group": "R-3", "share_of_atoms": 0.103, "formation_energy_eV_per_atom": -1.067, "structure_is_from": "the Materials Project"}], "energy_above_that_mixture_meV_per_atom": 295}, "structure": {"cell": {"a": 7.4, "b": 8.389, "c": 11.307, "alpha": 99.73, "beta": 94.16, "gamma": 116}, "sites": [["C", "2i", 0.0223, 0.0698, 0.3328], ["C", "2i", 0.0437, 0.2788, 0.5167], ["C", "2i", 0.1345, 0.1926, 0.4452], ["C", "2i", 0.1526, 0.3991, 0.6278], ["C", "2i", 0.1676, 0.5846, 0.8607], ["C", "2i", 0.1842, 0.4612, 0.9243], ["C", "2i", 0.2359, 0.7664, 0.9165], ["C", "2i", 0.2315, 0.2309, 0.0609], ["C", "2i", 0.2703, 0.5234, 0.0469], ["C", "2i", 0.3198, 0.8244, 0.0398], ["C", "2i", 0.3356, 0.2242, 0.4842], ["C", "2i", 0.3384, 0.7056, 0.1049], ["C", "2i", 0.3519, 0.431, 0.6662], ["C", "2i", 0.4302, 0.1381, 0.4118], ["C", "2i", 0.4415, 0.3444, 0.5957], ["H", "2i", 0.1118, 0.7504, 0.5147], ["H", "2i", 0.0699, 0.1585, 0.0215], ["H", "2i", 0.1267, 0.3199, 0.8788], ["H", "2i", 0.2236, 0.8599, 0.8649], ["H", "2i", 0.2602, 0.1695, 0.1328], ["H", "2i", 0.3227, 0.2254, -0.0099], ["H", "2i", 0.375, 0.9653, 0.0857], ["H", "2i", 0.4055, 0.7527, 0.2002], ["H", "2i", 0.4371, 0.5219, 0.7524], ["H", "2i", 0.4039, 0.6294, 0.3733], ["O", "2i", 0.2875, 0.4147, 0.1185], ["N", "2i", 0.0673, 0.0306, 0.7587], ["N", "2i", 0.4887, 0.9295, 0.6464], ["S", "2i", 0.0299, 0.5059, 0.7105]], "relaxed_in": "r²SCAN+rVV10", "before_relaxation": {"source": "a measured one from the Crystallography Open Database", "space_group": "P-1", "cell": {"a": 7.598, "b": 8.521, "c": 11.621, "alpha": 101.06, "beta": 96.15, "gamma": 113.5}, "sites": [["C", "2i", 0.0326, 0.0751, 0.3332], ["C", "2i", 0.0466, 0.2767, 0.5164], ["C", "2i", 0.1393, 0.1971, 0.4475], ["C", "2i", 0.1467, 0.3929, 0.6287], ["C", "2i", 0.1579, 0.5739, 0.8594], ["C", "2i", 0.1757, 0.457, 0.9232], ["C", "2i", 0.2317, 0.7532, 0.9128], ["C", "2i", 0.2353, 0.238, 0.0611], ["C", "2i", 0.2693, 0.5225, 0.0425], ["C", "2i", 0.3201, 0.8139, 0.0321], ["C", "2i", 0.335, 0.2319, 0.4875], ["C", "2i", 0.3396, 0.7019, 0.0965], ["C", "2i", 0.3414, 0.4275, 0.6681], ["C", "2i", 0.4323, 0.1492, 0.4158], ["C", "2i", 0.4331, 0.3477, 0.5997], ["H", "2i", 0.083, 0.747, 0.5117], ["H", "2i", 0.0985, 0.1818, 0.0245], ["H", "2i", 0.1256, 0.3367, 0.8864], ["H", "2i", 0.2217, 0.8309, 0.869], ["H", "2i", 0.2588, 0.182, 0.1215], ["H", "2i", 0.3107, 0.227, 0.0013], ["H", "2i", 0.3676, 0.9337, 0.0696], ["H", "2i", 0.4004, 0.746, 0.177], ["H", "2i", 0.41, 0.5061, 0.7422], ["H", "2i", 0.4376, 0.6291, 0.3716], ["O", "2i", 0.292, 0.4208, 0.1144], ["N", "2i", 0.0509, 0.0208, 0.7571], ["N", "2i", 0.4877, 0.9143, 0.6409], ["S", "2i", 0.0187, 0.4914, 0.71]]}}, "measured": ["Measured at an unlisted temperature: a = 7.598 Å, b = 8.521 Å, c = 11.621 Å, α = 101.06°, β = 96.15° and γ = 113.50° (Erdem et al., Acta Crystallographica E, 2004; COD 2204227). The relaxed volume is 7.5% smaller. In the measured cell, the relaxed fractional coordinates put every atom but H within 0.13 Å of its measured place, and every H within 0.28 Å. A measured place of H is often rough, above all where it was found with X-rays, which hardly see H and put it too near the atom that it is bonded to."], "notes_on_the_results": {"notes": ["DFT reaches this structure both by itself and after a learned potential has taken the relaxation's first steps. No distortion of lower symmetry was looked for, except any that an order of spins or orbitals brings, so the crystal may be unstable against one.", "Its volume ends 8% smaller than in the measured structure from which it began. The calculation leaves out thermal and zero-point expansion.", "The strongest bonds, judged by their lengths, form separate C₁₅H₁₀ON₂S groups, and the shortest contact between those is H–O at 2.22 Å. Between atoms other than H it is C–O at 3.11 Å.", "No moments survive from a start with parallel spins.", "The band gap is indirect, from the zone-boundary point k = (0, 0, 0.5) to the zone-boundary point k = (0.5, 0, 0). The least direct gap lies at a point near k = (0.28, 0.03, −0.38). Here k is in the reciprocal axes of the conventional cell."]}, "run_times": {"relaxation_and_ground_state": ["The learned potential PET-MAD, first guess at the structure, which DFT may not use (58 atoms): 25 s on 4 vCPUs (Intel Xeon).", "r²SCAN+rVV10 single point, 2 runs (58 atoms, 18 k-points, spin-polarised): 7 to 25 s each on 16 vCPUs.", "r²SCAN+rVV10 relaxation, 5 runs (58 atoms): from 7 s (18 k-points, 2 steps) to 33 s (18 k-points, 15 steps) on 16 vCPUs, summing to 1.8 min.", "r²SCAN+rVV10 single point with band energies, 3 runs (58 atoms, 18 k-points): from 11 s (bands at 30 k-points) to 24 s (bands at 88 k-points) on 16 vCPUs (AMD EPYC), summing to 48 s.", "Together these used 52 vCPU-minutes."]}}